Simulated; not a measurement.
{"formula": "Co6InAs4", "space_group": "P-6m2", "property": "plasma frequency and Fermi velocity", "method": {"name": "r²SCAN", "program": "The DFT code and BoltzTraP2 26.3.1", "known_error": "In our tests on 28 metals, its plasma frequencies missed the measured ones by 13% in the median and were mostly too high, most of all in the magnets Fe and FeSn, at 1.7 and 2.6 times the measured."}, "notes": ["BoltzTraP2 interpolated the bands from 531 irreducible k-points. The sums over the Fermi surface are at 300 K, without spin–orbit coupling, averaged over magnetic domains. The plasma frequency is Drude's, unscreened. All electrons are taken to have one mean free path λ, which isn't calculated. Correlations that make electrons heavier are left out.", "These are the figures of the magnetic order that is given, and can change much with that order.", "The remaining notes are on the crystal's structure and ground state.", "r²SCAN puts the magnetic metals Cr, Fe and Co too low in energy beside many of their compounds, so one that has been made can seem unstable, most of all where that element is among its competing phases.", "r²SCAN can give a metal moments that are too large, or that the real one lacks, and can choose the wrong order."], "caution": "The crystal's structure or ground state is in some doubt; see the notes after the results.", "structure": {"cell": {"a": 6.93, "c": 3.491}, "sites": [["Co", "3j", 0.5342, 0.4658, 0], ["Co", "3k", 0.1969, 0.8031, 0.5], ["In", "1a", 0, 0, 0], ["As", "1c", "1/3", "2/3", 0], ["As", "3k", 0.8113, 0.1887, 0.5]], "relaxed_in": "r²SCAN", "starting_structure": "a calculated one from the Alexandria database"}, "values": {"plasma_frequency_eV": 1.56, "rms_fermi_velocity_1e5_m_per_s": 1.49, "resistivity_times_mean_free_path_1e-16_ohm_m2": 33.0, "lowest_plasma_frequency_eV": 1.44, "highest_plasma_frequency_eV": 1.62, "resistivity_times_mean_free_path_along_best_axis_1e-16_ohm_m2": 30.9, "resistivity_times_mean_free_path_along_worst_axis_1e-16_ohm_m2": 38.2}, "ground_state": {"method": "r²SCAN", "program": "dft", "energy_above_hull_meV_per_atom": 170, "magnetic_order": "antiferromagnetic"}, "notes_on_the_results": {"notes": ["The plasma frequency is 1.62 eV in the ab plane and 1.44 along c, with a root mean square of 1.56. On their own k-mesh, these sums have 0.55 states per eV and atom at the Fermi level.", "The resistivity times λ is 30.9 × 10⁻¹⁶ Ω m² in the ab plane and 38.2 along c, with a harmonic mean of 33.0.", "The remaining notes are on the crystal's structure and ground state.", "A non-collinear magnetic order, of which none was calculated, is likely to be lower.", "In its magnetic order, a distortion shifts atoms by up to 0.01 Å, which is averaged out in the structure that is given."]}, "run_times": {"this_property": ["r²SCAN single point with band energies, 6 runs (22 atoms, 512 k-points, spin-polarised): from 2.7 min (bands at 202 k-points) to 6.8 min (bands at 320 k-points) on 16 vCPUs, summing to 27 min.", "BoltzTraP2, band interpolation and Boltzmann transport, 3 runs (22 atoms, 16 bands): from 7 s (531 irreducible k-points) to 11 s (202 irreducible k-points) on 4 vCPUs, summing to 27 s.", "Together these used 7.1 vCPU-hours."]}}